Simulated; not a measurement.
{"formula": "Ta6VPd", "space_group": "I4/mmm", "property": "relaxed structure and formation energy", "method": {"name": "r²SCAN", "program": "dft", "known_error": "On magnetic metals in our tests, it missed measured formation enthalpies by 0.08 eV per atom and volumes by 2% on average. Its competing phases and elements may have used any of our builds. Put on one zero, their energies agreed within 0.13 meV per atom in nine of ten, but about one magnetic run in fifty ended in another state."}, "notes": ["A learned potential took the relaxation's first steps, and DFT finished it. No distortion of lower symmetry was looked for, except any that an order of spins or orbitals brings, so the crystal may be unstable against one.", "The values with spin–orbit coupling rest on a further run, with no atom moved and the spins started along c. All the others leave it out.", "The hull is built from a list of measured and predicted phases of these elements, in the same method. Most of those were relaxed by a learned potential and then loosely by DFT, which in a few left the potential's cell as it was.", "In our tests the cohesive energies of 22 transition metals missed by 0.4 eV per atom on average, and a compound carries its elements' errors in proportion.", "The states at the Fermi level are averaged over about 0.1 eV.", "A label such as Ta1 counts that element's sites, in the structure's order.", "The formation energy is relative to bcc Ta, bcc V and fcc Pd (ferromagnetic in r²SCAN, unlike the real metal; the moments lower that metal by about 10 meV per Pd atom).", "Our list of phases has no other structure of this formula, so none was compared."], "caution": "Some of these results are doubtful; see the notes after them.", "structure": {"cell": {"a": 4.584, "c": 12.991}, "sites": [["Ta", "4e", 0, 0, 0.2453], ["Ta", "8g", 0, 0.5, 0.1227], ["V", "2a", 0, 0, 0], ["Pd", "2b", 0, 0, 0.5]], "relaxed_in": "r²SCAN", "before_relaxation": {"source": "a calculated one from the Alexandria database", "space_group": "I4/mmm", "cell": {"a": 4.605, "c": 13.052}, "sites": [["Ta", "4e", 0, 0, 0.2453], ["Ta", "8g", 0, 0.5, 0.1228], ["V", "2a", 0, 0, 0], ["Pd", "2b", 0, 0, 0.5]]}}, "values": {"formation_energy_eV_per_atom": -0.06, "energy_above_hull_meV_per_atom": 71, "cohesive_energy_eV_per_atom": 7.12, "band_gap_eV": 0.0, "states_at_fermi_level_per_eV_per_atom": 0.74, "unenhanced_sommerfeld_coefficient_mJ_per_K2_per_mol_of_atoms": 1.75, "density_g_per_cm3": 15.12, "volume_Å3_per_atom": 17.06, "magnetic_order": "antiferromagnetic", "kind_of_order_is_decided_in_this_method": true, "net_moment_μB_per_formula_unit": 0.0, "formation_energy_with_spin_orbit_eV_per_atom": -0.063, "band_gap_with_spin_orbit_eV": 0.0, "states_at_fermi_level_with_spin_orbit_per_eV_per_atom": 0.75, "dimensions_of_bonding": 3, "is_polar": false, "nearest_neighbours_Å": {"Ta–Pd": 2.79, "Ta–Ta": 2.79, "Ta–V": 2.79}, "neighbours": {"Ta1": "12 Ta (4 at 2.79, 4 at 2.86 and 4 at 3.24 Å), 1 V at 3.19 Å and 1 Pd at 3.31 Å", "Ta2": "10 Ta at 2.79 to 3.31 Å, 2 V at 2.79 Å and 2 Pd at 2.79 Å", "V": "10 Ta (8 at 2.79 and 2 at 3.19 Å) and 4 Pd at 3.24 Å", "Pd": "10 Ta (8 at 2.79 and 2 at 3.31 Å) and 4 V at 3.24 Å"}, "lowest_mixture_of_other_formulas": [{"formula": "Ta8Pd", "space_group": "I4/mmm", "share_of_atoms": 0.656, "formation_energy_eV_per_atom": -0.096, "structure_is_by_analogy": true}, {"formula": "TaV2", "space_group": "P6_3/mmc", "share_of_atoms": 0.188, "formation_energy_eV_per_atom": -0.136, "structure_is_by_analogy": true}, {"formula": "Ta2Pd", "space_group": "P4/nmm", "share_of_atoms": 0.156, "formation_energy_eV_per_atom": -0.267, "structure_is_from": "OQMD"}], "energy_above_that_mixture_meV_per_atom": 71}, "notes_on_the_results": {"notes": ["The TaV₂ in the mixture lies 15 meV per atom below a measured form, which is in space group Fd-3m (COD 1527465).", "Only some starts reach its moments, and DFT often gives such a metal moments that the real one lacks, so this one's may not be real."]}, "run_times": {"relaxation_and_ground_state": ["The learned potential PET-OMat, first guess at the structure, which DFT may not use (8 atoms): 10 s on 4 vCPUs (AMD EPYC).", "r²SCAN single point, 10 runs: from 8 s (8 atoms, 243 k-points, light settings) to 34 s (16 atoms, 128 k-points, spin-polarised, light settings) on 4 vCPUs (AMD EPYC), summing to 2.4 min.", "r²SCAN single point, 4 runs (16 atoms): from 12 s (128 k-points, spin-polarised, light settings) to 49 s (400 k-points, spin-polarised) on 16 vCPUs (AMD EPYC), summing to 1.8 min.", "r²SCAN relaxation, 4 runs (spin-polarised): from 10 s (8 atoms, 256 k-points, 7 steps) to 61 s (16 atoms, 400 k-points, 5 steps) on 16 vCPUs (AMD EPYC), summing to 1.9 min.", "r²SCAN relaxation (8 atoms, 256 k-points, 6 steps): 17 s on 4 vCPUs (AMD EPYC).", "r²SCAN single point with band energies (16 atoms, 400 k-points, bands at 138 k-points, spin-polarised): 52 s on 16 vCPUs (AMD EPYC).", "r²SCAN single point with density of states (16 atoms, 90 k-points, 720-point k-mesh for the density of states, spin-polarised): 19 s on 16 vCPUs (AMD EPYC).", "r²SCAN+SOC single point with density of states (16 atoms, 90 k-points, 720-point k-mesh for the density of states): 1.8 min on 16 vCPUs (AMD EPYC).", "Together these used 1.9 vCPU-hours."]}}